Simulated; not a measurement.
{"formula": "La3VO6", "space_group": "Cmc2_1", "property": "phonon spectrum", "method": {"name": "harmonic phonons by finite displacements in r²SCAN+U", "program": "The DFT code for the forces and phonopy 4.13 for the interpolation, with our own scripts for the force constants and sums", "known_error": "In our tests of r²SCAN on magnetic insulators, mostly with a U, the highest optical frequency at Γ, without any longitudinal shift, was typically 1% from the measured one and at worst 35% (17 crystals), and the entropy, which lacks the spins' part, up to 22% too low (4)."}, "notes": ["The force constants are from frozen waves at 6 distinct wavevectors, on a superlattice that is at least 11 Å across.", "The LO–TO splitting is from Born charges and ε∞ found by perturbation theory with PBEsol+U, on the crystal as relaxed in PBEsol+U, with a U of 2.4 eV on V, so the longitudinal modes and the highest frequency are less sure than the rest.", "The optical frequencies at Γ are without the shift of the longitudinal modes.", "The sums over the modes are given whether or not the crystal survives to each temperature, and leave out anharmonicity, thermal expansion and the spins' part.", "An instability between the calculated wavevectors could be missed, as could a weak one to a uniform strain.", "The Debye temperature is that of a Debye spectrum with the same mean frequency, and can lie far from the usual one, which rests on the sound waves.", "The dispersion's lines are in the reciprocal axes of the conventional cell, and run from Γ up to the wave that doubles the primitive cell. A point with * is interpolated, which is least sure for the lowest branches, and can make a real mode imaginary. At ζ = 0 the longitudinal modes have their shift for that direction.", "Wavevectors q are in the reciprocal axes of the conventional cell. After ≡ comes the shortest equivalent one.", "The remaining notes are on the crystal's structure and ground state.", "In our tests on oxides, the gap in r²SCAN with a U missed measured ones by 0.5 eV on average, and was about as often too wide as too narrow.", "r²SCAN+U can choose the wrong magnetic order, or give one to a crystal that really has none."], "caution": "The crystal's structure or ground state is in some doubt; see the notes after the results.", "structure": {"cell": {"a": 9.417, "b": 11.841, "c": 5.742}, "sites": [["La", "4a", 0, 0.1051, 0], ["La", "8b", 0.1945, 0.3928, 0.0368], ["V", "4a", 0, 0.3074, 0.5739], ["O", "4a", 0, 0.286, 0.2439], ["O", "4a", 0, 0.453, 0.7151], ["O", "8b", 0.1518, 0.2391, 0.7425], ["O", "8b", 0.1593, 0.012, 0.2712]], "relaxed_in": "r²SCAN+U (U = 1 eV on V)", "starting_structure": "a calculated one from the Alexandria database"}, "values": {"has_imaginary_modes": false, "highest_frequency_cm-1": 645, "optical_frequencies_at_gamma_cm-1": [64, 90, 101, 104, 109, 112, 118, 122, 126, 128, 138, 151, 151, 152, 158, 166, 171, 183, 194, 199, 213, 213, 222, 225, 234, 255, 256, 257, 267, 267, 269, 270, 287, 288, 288, 290, 294, 313, 331, 334, 344, 352, 353, 380, 430, 466, 466, 478, 482, 505, 510, 520, 548, 563, 564, 617, 639], "highest_longitudinal_frequency_at_gamma_cm-1": 641, "frequencies_at_zone_boundary_cm-1": {"q = (1, 0, 0) ≡ (0, 1, 0)": [44, 62, 63, 80, 93, 95, 95, 106, 108, 115, 116, 121, 130, 147, 154, 154, 163, 166, 175, 177, 183, 186, 196, 197, 200, 208, 222, 234, 243, 252, 255, 269, 270, 284, 285, 293, 296, 298, 310, 314, 322, 324, 337, 348, 359, 374, 410, 417, 436, 473, 486, 505, 513, 523, 536, 570, 574, 588, 626, 645], "q = (1/2, 1/2, 0)": [54, 59, 60, 67, 81, 97, 102, 114, 118, 120, 121, 125, 130, 133, 138, 147, 153, 167, 176, 178, 182, 197, 202, 209, 215, 220, 225, 244, 255, 256, 257, 260, 270, 276, 277, 278, 290, 292, 303, 309, 325, 333, 337, 357, 359, 365, 417, 417, 454, 471, 485, 494, 513, 529, 531, 548, 585, 596, 631, 634], "q = (1, 0, 1/2)": [60, 60, 82, 82, 95, 95, 109, 109, 109, 109, 130, 130, 148, 148, 151, 151, 162, 162, 165, 165, 189, 189, 203, 203, 204, 204, 230, 230, 243, 243, 269, 269, 279, 279, 287, 287, 306, 306, 328, 328, 332, 332, 358, 358, 362, 362, 411, 411, 439, 439, 469, 469, 528, 528, 537, 537, 602, 602, 631, 631], "q = (0, 0, 1/2)": [62, 62, 71, 71, 78, 78, 97, 97, 113, 113, 117, 117, 139, 139, 150, 150, 173, 173, 178, 178, 187, 187, 200, 200, 215, 215, 230, 230, 238, 238, 246, 246, 275, 275, 297, 297, 298, 298, 324, 324, 345, 345, 354, 354, 360, 360, 432, 432, 443, 443, 469, 469, 519, 519, 535, 535, 611, 611, 629, 629], "q = (1/2, 1/2, 1/2)": [68, 68, 81, 81, 92, 92, 103, 103, 114, 114, 120, 120, 139, 139, 155, 155, 164, 164, 175, 175, 186, 186, 205, 205, 213, 213, 231, 231, 241, 241, 262, 262, 280, 280, 287, 287, 304, 304, 319, 319, 335, 335, 353, 353, 366, 366, 417, 417, 453, 453, 473, 473, 505, 505, 544, 544, 606, 606, 629, 629]}, "dispersion_cm-1": {"(ζ, 0, 0)": {"ζ = 0": [0, 0, 0, 64, 92, 102, 104, 109, 112, 118, 122, 126, 128, 138, 151, 151, 158, 166, 171, 176, 183, 198, 199, 213, 215, 222, 225, 234, 255, 256, 264, 267, 269, 270, 283, 287, 288, 290, 294, 313, 324, 331, 344, 352, 353, 380, 409, 435, 466, 466, 478, 482, 505, 510, 548, 563, 564, 603, 617, 639], "ζ = 1/2*": [39, 44, 78, 83, 86, 88, 92, 107, 115, 119, 123, 123, 134, 137, 147, 151, 159, 161, 168, 180, 183, 193, 202, 206, 215, 216, 229, 242, 248, 249, 258, 273, 274, 276, 282, 285, 289, 293, 294, 317, 324, 332, 337, 343, 359, 384, 411, 423, 443, 477, 482, 495, 506, 525, 540, 554, 575, 598, 632, 633], "ζ = 1": [44, 62, 63, 80, 93, 95, 95, 106, 108, 115, 116, 121, 130, 147, 154, 154, 163, 166, 175, 177, 183, 186, 196, 197, 200, 208, 222, 234, 243, 252, 255, 269, 270, 284, 285, 293, 296, 298, 310, 314, 322, 324, 337, 348, 359, 374, 410, 417, 436, 473, 486, 505, 513, 523, 536, 570, 574, 588, 626, 645]}, "(0, ζ, 0)": {"ζ = 0": [0, 0, 0, 64, 90, 101, 106, 109, 112, 118, 122, 126, 128, 138, 151, 151, 152, 159, 166, 179, 194, 194, 199, 213, 213, 223, 225, 234, 255, 257, 267, 267, 268, 269, 271, 288, 288, 290, 294, 313, 331, 334, 344, 352, 353, 364, 401, 430, 466, 476, 478, 486, 510, 520, 548, 563, 564, 597, 617, 641], "ζ = 1/2*": [34, 36, 59, 75, 87, 99, 102, 108, 109, 115, 118, 124, 128, 130, 147, 151, 164, 166, 172, 179, 190, 191, 199, 208, 211, 211, 224, 232, 251, 254, 262, 265, 268, 277, 281, 281, 288, 298, 303, 310, 325, 329, 345, 352, 360, 365, 407, 419, 453, 468, 487, 501, 513, 524, 532, 569, 573, 593, 621, 643], "ζ = 1": [44, 62, 63, 80, 93, 95, 95, 106, 108, 115, 116, 121, 130, 147, 154, 154, 163, 166, 175, 177, 183, 186, 196, 197, 200, 208, 222, 234, 243, 252, 255, 269, 270, 284, 285, 293, 296, 298, 310, 314, 322, 324, 337, 348, 359, 374, 410, 417, 436, 473, 486, 505, 513, 523, 536, 570, 574, 588, 626, 645]}, "(0, 0, ζ)": {"ζ = 0": [0, 0, 0, 64, 90, 101, 104, 109, 112, 118, 122, 126, 128, 138, 151, 152, 158, 163, 171, 172, 183, 194, 199, 213, 222, 222, 225, 234, 256, 257, 260, 267, 267, 270, 271, 287, 288, 290, 294, 313, 316, 334, 344, 344, 353, 380, 419, 430, 466, 466, 482, 485, 505, 520, 546, 563, 564, 615, 632, 639], "ζ = 1/4*": [35, 38, 67, 84, 88, 94, 96, 96, 109, 114, 116, 123, 125, 140, 141, 155, 160, 168, 173, 183, 193, 199, 200, 205, 206, 217, 228, 235, 249, 249, 250, 256, 272, 275, 287, 290, 295, 296, 306, 320, 328, 343, 345, 350, 356, 365, 425, 426, 456, 462, 473, 478, 506, 522, 537, 555, 584, 617, 629, 636], "ζ = 1/2": [62, 62, 71, 71, 78, 78, 97, 97, 113, 113, 117, 117, 139, 139, 150, 150, 173, 173, 178, 178, 187, 187, 200, 200, 215, 215, 230, 230, 238, 238, 246, 246, 275, 275, 297, 297, 298, 298, 324, 324, 345, 345, 354, 354, 360, 360, 432, 432, 443, 443, 469, 469, 519, 519, 535, 535, 611, 611, 629, 629]}}, "density_of_states": {"bin_width_cm-1": 40, "percent_of_modes": [0, 5, 12, 10, 10, 9, 10, 9, 8, 3, 4, 4, 4, 4, 2, 5, 0]}, "mean_frequency_cm-1": 280, "mean_frequency_by_element_cm-1": {"La": 136, "V": 284, "O": 350}, "debye_temperature_of_the_mean_frequency_K": 536, "widest_gap_cm-1": 17, "branch_groups": [{"branches": 46, "range_cm-1": [0, 384], "kinetic_energy_percent": {"O": 52, "La": 39}}, {"branches": 14, "range_cm-1": [401, 645], "kinetic_energy_percent": {"O": 87, "V": 12}}], "zero_point_energy_meV_per_atom": 52.0, "vibrational_free_energy_meV_per_atom": {"50 K": 52, "100 K": 50, "200 K": 37, "298 K": 16, "600 K": -86, "1000 K": -280}, "vibrational_entropy_J_per_K_mol_atoms": {"50 K": 1.9, "100 K": 6.7, "200 K": 16.5, "298 K": 24.2, "600 K": 40.1, "1000 K": 52.4}, "isochoric_heat_capacity_J_per_K_mol_atoms": {"50 K": 4.1, "100 K": 10.3, "200 K": 17.7, "298 K": 20.9, "600 K": 23.8, "1000 K": 24.5}, "isochoric_specific_heat_at_298_K_J_per_g_K": 0.371, "mean_on_site_force_constant_N_per_m": {"La": 192, "V": 323, "O": 134}, "rms_displacement_along_one_axis_at_298_K_Å": {"La": 0.075, "V": 0.076, "O": 0.093}, "rms_displacement_along_one_axis_at_0_K_Å": {"La": 0.033, "V": 0.041, "O": 0.061}, "rms_displacement_by_axis_at_298_K_Å": {"La": {"a": 0.075, "b": 0.077, "c": 0.072}, "V": {"a": 0.086, "b": 0.077, "c": 0.064}, "O": {"a": 0.097, "b": 0.092, "c": 0.089}}}, "ground_state": {"method": "r²SCAN+U", "program": "dft", "energy_above_hull_meV_per_atom": 64, "magnetic_order": "ferromagnetic", "kind_of_order_is_decided_in_this_method": false}, "notes_on_the_results": {"notes": ["The zone's boundary is listed only where a wave doubles the cell. The softest mode there has 81% of its kinetic energy on La and 11% on O.", "The forces are those of its calculated ferromagnetic order at 0 K.", "The remaining notes are on the crystal's structure and ground state.", "The magnetic order is undecided, since the lowest states are too close to rank with confidence.", "The gap depends on the order: in r²SCAN+U and on the same k-points, another state, with opposed spins and no net moment, has a gap that is 0.11 eV wider."]}, "run_times": {"this_property": ["r²SCAN+U single point, 146 runs (spin-polarised): from 43 s (20 atoms, 96 k-points) to 3.2 min (40 atoms, 48 k-points) on 16 vCPUs (AMD EPYC), summing to 4.8 h.", "PBEsol+U single point, 5 runs (20 atoms, spin-polarised): from 14 s (16 k-points, light settings) to 68 s (120 k-points) on 4 vCPUs (AMD EPYC), summing to 2.5 min.", "PBEsol+U search for the lowest filling of the orbitals, 2 runs (20 atoms, 8 k-points, spin-polarised, light settings): 11 to 33 s each on 4 vCPUs (AMD EPYC).", "PBEsol+U relaxation (20 atoms, 32 k-points, spin-polarised, 6 steps): 24 s on 16 vCPUs (AMD EPYC).", "PBEsol+U single point with band energies, 2 runs (20 atoms, 120 k-points, spin-polarised): 25 s (bands at 4 k-points) and 51 s (bands at 56 k-points) on 16 vCPUs (AMD EPYC).", "PBEsol+U DFPT permittivity and Born charges with their ground state (20 atoms, 90 k-points, 144-point k-mesh for the field's response in a reduced basis, spin-polarised): 8.6 min on 16 vCPUs (AMD EPYC).", "phonopy, phonon spectrum and thermal properties from given force constants (20 atoms): 9 s on 4 vCPUs (Intel Xeon).", "phonopy, phonon density of states from given force constants (20 atoms): 3 s on 4 vCPUs (Intel Xeon).", "phonopy, phonon dispersion from given force constants (20 atoms): 2 s on 4 vCPUs (Intel Xeon).", "Together these used 79 vCPU-hours."]}}